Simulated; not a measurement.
{"material": "amorphous SiO₂/largely crystalline HfO₂ with an oxide layer of 50% Be and 50% La, at 3.6×10¹⁴ cations/cm²", "family": "thinner and thicker dipole layers between amorphous silica and largely crystalline hafnia", "design": {"dopant": "La", "codopant": "Be", "share": 50, "cations": 4}, "added_cations_1e14_per_cm2": {"Be": 1.81, "La": 1.81}, "method": "Learned potentials made this structure. NEP89 quenched the two films, and PET-MAD relaxed them, and then, with every mass set to 25 u, melted the middle of the stack at 5000 K, held it at 3200 K for 4.5 ps, cooled it to 1400 K in 9 ps and then to 100 K, and relaxed it. r²SCAN at 500 eV (PAW, Γ point, dipole correction) then relaxed it for up to 12 steps, towards 0.12 eV/Å. Atoms tagged 0 stayed where the potentials put them, and those tagged 2 moved as one body. The undoped stacks' and crystalline oxides' values were calculated beforehand in the DFT code, with the same PAW files. A threshold shift is the vacuum step of a blank, which is the same stack with a layer of HfO₂, less this stack's. The blank's layer has as many cations as this one. What HSE06 adds to the blank is taken from a blank with eight. No cell was tested for whether bonds still join the silica to the hafnia.", "check_against_measurements": "At this dose the method failed its check. With La, Al and Y, mean shifts from the blank were 0.165 V off, where predicting no shift gives 0.166, though the three came out in the measured order. From the stack with no layer, which wasn't the check's zero, they were 0.05 V off. The measured values were interpolated or scaled from other doses, and the other elements and quantities are unchecked at this one. No measured shift was compared for Be. Measured with La alone, in other stacks: −55 mV for each 10¹⁴/cm² (Suarez-Segovia et al., IEEE Electron Device Letters), and −0.35 V from a cap of unknown dose (Sato et al., VLSI Symposium 2008).", "limits": "There is no silicon channel, gate metal or fixed charge, and the layer was put at the interface by hand. The potentials have no explicit long-range electrostatics. PET-MAD's energies favour large dipoles more than r²SCAN's do, so it probably exaggerates differences between layers. The slab's free faces can set its gap. The melt's height is fixed by an assumed volume for each oxide, which the added thickness mostly repeats.", "note": "This is one small glass. Its step scatters from glass to glass by 0.6 to 1.2 V, depending on the layer, so only the mean of many is a prediction. A state's shares are as the DFT code divides it among the atoms, and another division would give other shares.", "zero_of_the_shifts": "The blank only adds HfO₂ to HfO₂, which should shift nothing, yet its vacuum step lies 0.21 ± 0.05 V from that of the stack with no layer, for an unknown cause. So the zero of these shifts is unsure by about that much, and those from the blank were mostly more negative than the measured ones.", "threshold_shift_of_all_cells_V": {"mean": -0.301, "standard_error": 0.077, "cells": 127, "mean_from_the_stack_with_no_layer": -0.089}, "r2SCAN": {"vacuum_step_hafnia_less_silica_eV": -0.891, "slab_gap_eV": 4.324, "highest_filled_state_shares": {"Si": 0.0, "O": 0.94, "Hf": 0.04, "La": 0.02, "Be": 0.0}, "lowest_empty_state_shares": {"Si": 0.01, "O": 0.41, "Hf": 0.56, "La": 0.02, "Be": 0.0}, "threshold_shift_V": -0.443, "largest_force_left_eV_per_angstrom": 0.094, "dopants": {"Be": {"effective_coordination_number": 2.97, "oxygen_bond_angstrom": 1.602, "share_of_its_oxygens_on_Si": 0.86, "share_of_its_oxygens_on_Hf": 0.57}, "La": {"effective_coordination_number": 5.7, "oxygen_bond_angstrom": 2.413, "share_of_its_oxygens_on_Si": 0.38, "share_of_its_oxygens_on_Hf": 0.92}}, "Si_O_Si_bridges": 40, "oxygens_on_one_Si": 16, "O_O_bonds": 0}, "structure_from_the_learned_potentials": {"cell_angstrom": [10.5, 10.5, 28.0], "elements": "Si O O Si Si O O O O Si O O O Si O Si O Si O O O O Si O Si Si Si Si O O Si O O O Si Si Si Si O O O O Si O O O Si O O O O O O O O Si O O O O O O O O O Si O Si O Si O Si O O O Hf O O Hf O Hf Hf Hf O O Hf Hf O Hf O O O Hf O Hf O O O O O Hf Hf O O Hf O Hf O O O O O O Hf Hf O O Hf O O O O O Hf O Hf O O O Hf O Hf O O O Hf Hf O O Hf O O O O La La Be O Be O O O O", "tags": "011110101110101011011100011100110011010010000101001111111101111000100001212211212121211222211211112122212211112111122122121122222212211212112121111111111", "positions_angstrom": [[6.169, 8.598, 8.706], [0.886, 9.923, 11.407], [9.766, 3.011, 10.188], [9.78, 9.857, 11.056], [7.909, 6.002, 12.121], [3.147, 6.063, 6.947], [3.43, 5.245, 10.754], [7.966, 6.501, 6.203], [5.192, 8.077, 9.912], [7.232, 10.286, 12.661], [2.164, 3.602, 19.028], [3.481, 0.656, 8.366], [6.892, 1.364, 12.343], [1.668, 5.991, 7.637], [9.392, 8.953, 15.107], [1.436, 3.488, 6.338], [8.806, 10.007, 12.344], [1.967, 8.808, 12.099], [7.749, 8.847, 8.897], [4.164, 3.025, 16.63], [5.092, 1.084, 10.385], [1.821, 7.272, 11.663], [9.06, 3.06, 6.683], [9.16, 4.525, 7.328], [2.323, 1.757, 8.554], [10.251, 3.972, 11.444], [5.498, 4.194, 13.023], [2.042, 6.022, 10.612], [2.502, 4.258, 5.324], [5.231, 5.897, 5.547], [8.583, 7.661, 9.661], [9.07, 4.912, 11.969], [0.892, 1.212, 9.076], [1.892, 6.64, 9.117], [4.915, 8.605, 11.411], [7.364, 3.153, 18.409], [6.396, 6.218, 6.691], [4.475, 6.641, 13.845], [6.425, 4.864, 7.628], [9.197, 1.808, 7.717], [6.218, 9.537, 11.633], [5.918, 7.503, 7.546], [6.14, 3.351, 7.051], [2.119, 2.193, 7.002], [5.834, 2.175, 8.12], [2.904, 2.76, 9.728], [3.899, 4.96, 5.974], [4.913, 7.468, 12.536], [10.445, 3.09, 5.743], [4.702, 3.563, 6.302], [3.096, 7.086, 14.492], [4.368, 1.097, 13.03], [0.859, 4.958, 10.839], [0.336, 3.146, 12.722], [6.592, 5.117, 12.349], [5.357, 1.609, 11.868], [4.947, 3.235, 11.727], [9.232, 0.471, 10.027], [7.493, 2.953, 6.168], [4.239, 5.078, 13.471], [7.706, 6.804, 10.712], [9.758, 8.364, 10.479], [2.584, 2.541, 14.437], [9.209, 6.753, 8.534], [0.376, 6.528, 6.716], [5.028, 0.92, 8.785], [6.454, 1.433, 15.807], [9.854, 1.72, 9.199], [5.696, 10.062, 8.285], [9.309, 6.097, 7.086], [1.32, 4.409, 7.697], [6.688, 0.654, 17.225], [7.379, 10.189, 20.858], [7.482, 7.008, 16.608], [2.125, 2.453, 22.623], [5.629, 3.824, 21.148], [9.441, 6.813, 18.274], [0.325, 2.558, 17.083], [3.881, 6.408, 22.251], [9.113, 9.109, 19.085], [2.129, 3.823, 21.15], [4.312, 1.778, 15.127], [9.128, 9.075, 21.151], [5.38, 8.77, 19.001], [5.632, 5.263, 22.674], [0.202, 3.038, 15.003], [0.703, 1.382, 18.53], [7.378, 7.663, 20.666], [0.381, 6.41, 22.251], [0.376, 7.662, 20.666], [9.129, 7.704, 22.624], [5.961, 3.327, 14.302], [2.327, 6.428, 16.177], [5.631, 0.013, 22.674], [7.653, 8.12, 14.906], [2.633, 1.065, 18.494], [5.996, 6.342, 18.514], [2.284, 8.987, 19.061], [2.126, 7.703, 22.626], [1.013, 4.92, 15.815], [2.128, 9.074, 21.152], [7.381, 6.409, 22.25], [3.874, 7.662, 20.667], [3.771, 8.073, 17.047], [0.379, 1.16, 22.248], [0.379, 10.187, 20.86], [0.41, 8.22, 18.396], [5.259, 0.842, 18.077], [1.901, 6.487, 18.343], [7.133, 9.594, 17.094], [0.375, 2.411, 20.664], [7.733, 1.594, 18.06], [6.831, 9.725, 14.098], [3.79, 9.922, 17.847], [7.509, 7.975, 18.43], [9.129, 0.013, 22.674], [3.872, 2.411, 20.665], [6.002, 5.564, 16.664], [0.381, 4.939, 20.861], [2.13, 0.012, 22.675], [5.731, 6.692, 14.9], [5.626, 2.454, 22.619], [7.113, 3.878, 16.881], [3.908, 2.687, 18.492], [2.132, 5.261, 22.676], [3.879, 1.16, 22.249], [9.126, 2.454, 22.62], [3.879, 4.938, 20.861], [5.627, 7.704, 22.622], [9.129, 3.825, 21.148], [0.418, 10.242, 17.445], [7.38, 1.161, 22.247], [3.878, 10.187, 20.861], [8.753, 3.78, 19.005], [3.533, 0.164, 15.998], [5.628, 9.075, 21.15], [4.028, 7.017, 18.68], [7.374, 2.414, 20.664], [0.43, 1.055, 14.602], [0.62, 9.705, 15.345], [9.13, 5.263, 22.674], [1.044, 7.966, 16.423], [7.38, 4.94, 20.858], [4.021, 5.569, 17.084], [0.156, 4.844, 18.092], [1.951, 1.388, 12.69], [7.27, 2.847, 15.372], [5.815, 3.492, 19.001], [3.677, 3.798, 10.53], [3.432, 9.331, 11.548], [8.8, 3.076, 15.026], [1.722, 9.276, 13.628], [8.135, 7.01, 13.348]]}, "structure_after_r2SCAN": {"cell_angstrom": [10.5, 10.5, 28.0], "elements": "Si O O Si Si O O O O Si O O O Si O Si O Si O O O O Si O Si Si Si Si O O Si O O O Si Si Si Si O O O O Si O O O Si O O O O O O O O Si O O O O O O O O O Si O Si O Si O Si O O O Hf O O Hf O Hf Hf Hf O O Hf Hf O Hf O O O Hf O Hf O O O O O Hf Hf O O Hf O Hf O O O O O O Hf Hf O O Hf O O O O O Hf O Hf O O O Hf O Hf O O O Hf Hf O O Hf O O O O La La Be O Be O O O O", "tags": "011110101110101011011100011100110011010010000101001111111101111000100001212211212121211222211211112122212211112111122122121122222212211212112121111111111", "positions_angstrom": [[6.169, 8.598, 8.706], [0.913, 9.921, 11.372], [9.76, 3.024, 10.16], [9.803, 9.852, 11.039], [7.931, 6.01, 12.094], [3.147, 6.063, 6.947], [3.439, 5.238, 10.734], [7.966, 6.501, 6.203], [5.186, 8.069, 9.89], [7.251, 10.281, 12.616], [2.217, 3.611, 18.908], [3.481, 0.656, 8.366], [6.938, 1.364, 12.288], [1.668, 5.991, 7.637], [9.388, 8.992, 15.054], [1.436, 3.488, 6.338], [8.826, 9.985, 12.324], [1.989, 8.805, 12.078], [7.749, 8.847, 8.897], [4.291, 3.083, 16.534], [5.092, 1.076, 10.374], [1.831, 7.27, 11.647], [9.06, 3.06, 6.683], [9.16, 4.525, 7.328], [2.323, 1.757, 8.554], [10.265, 3.982, 11.407], [5.53, 4.204, 12.96], [2.055, 6.019, 10.602], [2.502, 4.258, 5.324], [5.231, 5.897, 5.547], [8.59, 7.671, 9.652], [9.094, 4.922, 11.948], [0.892, 1.212, 9.076], [1.892, 6.64, 9.117], [4.94, 8.607, 11.387], [7.436, 3.142, 18.306], [6.396, 6.218, 6.691], [4.507, 6.632, 13.782], [6.425, 4.864, 7.628], [9.197, 1.808, 7.717], [6.248, 9.541, 11.57], [5.918, 7.503, 7.546], [6.14, 3.351, 7.051], [2.119, 2.193, 7.002], [5.834, 2.175, 8.12], [2.909, 2.76, 9.72], [3.899, 4.96, 5.974], [4.98, 7.455, 12.487], [10.445, 3.09, 5.743], [4.702, 3.563, 6.302], [3.113, 7.102, 14.371], [4.427, 1.092, 12.998], [0.863, 4.967, 10.795], [0.384, 3.154, 12.662], [6.609, 5.123, 12.273], [5.4, 1.617, 11.837], [4.97, 3.234, 11.681], [9.242, 0.473, 10.028], [7.493, 2.953, 6.168], [4.261, 5.069, 13.408], [7.716, 6.82, 10.698], [9.782, 8.369, 10.445], [2.645, 2.55, 14.372], [9.209, 6.753, 8.534], [0.376, 6.528, 6.716], [5.028, 0.92, 8.785], [6.543, 1.439, 15.704], [9.854, 1.72, 9.199], [5.696, 10.062, 8.285], [9.309, 6.097, 7.086], [1.32, 4.409, 7.697], [6.759, 0.657, 17.119], [7.44, 10.215, 20.736], [7.522, 6.966, 16.528], [2.187, 2.48, 22.501], [5.691, 3.851, 21.026], [9.494, 6.833, 18.17], [0.386, 2.565, 16.984], [3.942, 6.435, 22.129], [9.163, 9.137, 18.963], [2.19, 3.85, 21.028], [4.38, 1.806, 15.054], [9.19, 9.102, 21.029], [5.414, 8.8, 18.878], [5.693, 5.29, 22.552], [0.262, 3.054, 14.911], [0.776, 1.412, 18.441], [7.439, 7.69, 20.544], [0.442, 6.436, 22.129], [0.438, 7.688, 20.544], [9.19, 7.731, 22.502], [6.026, 3.333, 14.217], [2.364, 6.464, 16.069], [5.692, 0.04, 22.552], [7.663, 8.133, 14.866], [2.701, 1.091, 18.364], [6.022, 6.358, 18.421], [2.347, 9.009, 18.944], [2.187, 7.73, 22.504], [1.06, 4.944, 15.712], [2.19, 9.1, 21.03], [7.442, 6.436, 22.128], [3.935, 7.688, 20.545], [3.79, 8.104, 16.93], [0.44, 1.187, 22.126], [0.44, 10.214, 20.738], [0.466, 8.243, 18.286], [5.333, 0.868, 17.966], [1.93, 6.525, 18.225], [7.172, 9.586, 16.982], [0.436, 2.438, 20.542], [7.808, 1.582, 17.967], [6.815, 9.717, 14.04], [3.858, 9.943, 17.745], [7.572, 7.964, 18.323], [9.19, 0.04, 22.552], [3.934, 2.438, 20.543], [6.027, 5.532, 16.601], [0.442, 4.966, 20.739], [2.191, 0.039, 22.553], [5.743, 6.666, 14.849], [5.688, 2.481, 22.498], [7.184, 3.863, 16.787], [3.975, 2.706, 18.38], [2.193, 5.288, 22.554], [3.941, 1.187, 22.127], [9.188, 2.481, 22.498], [3.941, 4.965, 20.739], [5.688, 7.731, 22.5], [9.191, 3.852, 21.026], [0.483, 10.273, 17.36], [7.441, 1.188, 22.125], [3.94, 10.214, 20.739], [8.818, 3.783, 18.895], [3.613, 0.193, 15.903], [5.69, 9.102, 21.028], [4.056, 7.052, 18.564], [7.436, 2.44, 20.542], [0.495, 1.075, 14.505], [0.623, 9.736, 15.282], [9.192, 5.29, 22.552], [1.061, 7.982, 16.305], [7.441, 4.967, 20.736], [4.04, 5.598, 16.991], [0.216, 4.857, 17.977], [2.018, 1.396, 12.618], [7.342, 2.858, 15.278], [5.889, 3.509, 18.887], [3.702, 3.792, 10.519], [3.457, 9.325, 11.539], [8.86, 3.103, 14.932], [1.74, 9.288, 13.594], [8.158, 7.012, 13.32]]}, "run_times": ["melt and quench of 2 cells with the learned potential PET-MAD, 64 runs (153 atoms): 1,815 to 4,744 s each on 4 vCPUs (AMD EPYC, Intel Xeon).", "r²SCAN relaxation, 127 runs (153 atoms): 96 to 649 s each on 16 vCPUs (AMD EPYC, Intel Xeon).", "HSE06 single point, 4 runs (153 atoms): 370 to 755 s each on 16 vCPUs (AMD EPYC, Intel Xeon)."]}